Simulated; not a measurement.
{"material": "Fm-3m TbAs(100) on P6₃/mcm Sc₅Ge₃(10-10)", "family": "joints between two conductors", "design": {"substrate": "Sc5Ge3", "film": "TbAs", "fit": 1}, "method": "One abrupt interface between two stoichiometric slabs in vacuum, at 0 K, with the film strained to the substrate. Indices are on the axes of each space group's standard setting. Each crystal was relaxed beforehand in r²SCAN+rVV10 in VASP. The learned potential PET-MAD ranked its faces and endings, and with D3 chose the arrangement, and but for magnetic metals and some other magnets set the film's thinning and inner displacements and each slab's far face, which DFT holds as they are. r²SCAN+rVV10 in our DFT code (PAW, 480 eV, dipole correction) relaxed up to 6 Å on each side of the interface, and the same atoms of each slab alone, for up to three pairs of endings. The values are those of the pair with the highest work of separation less the cost of its two cuts, which is the potential's less what the bare slabs gain in DFT.", "check_against_measurements": {"summary": "The works were compared with published values for 30 pairs. The 6 pairs of solid elements, whose values rest on estimated surface energies, were 0.27 J/m² off (root mean square), but the 24 of a metal on a carbide, nitride or boride, mostly measured as liquid drops and then raised by 28% (the median by which the solid metals' calculated surface energies exceed their liquids' measured surface tensions), were 1.3 J/m² too high on average, and their differences hardly beat predicting none (1.15 against 1.26 J/m²). The work functions of 41 faces, nearly all of elements, were 0.31 eV off, and 0.11 eV too low on average. Works between other compounds, and the distance, are unchecked. About a fifth of the library was added after this comparison: most of its magnets, ordered alloys and semimetals, every crystal of over 24 atoms, and those with Pr, Nd or a noble gas.", "properties": {"work of separation": {"bar": "missed, with an error in a change of 1.18 J/m², against a bar of 0.45 and 1.44 for predicting no change", "least_change_taken_as_resolved": "1.45 J/m²"}, "contact potential": {"bar": "missed, with an error in a change of 0.41 eV, against a bar of 0.30 and 0.82 for predicting no change", "least_change_taken_as_resolved": "0.45 eV"}}}, "known_limit": "Where our DFT code holds a lanthanide's 4f shell in the core, it uses pslibrary's PAW files with an added f projector. That projector was set by agreement with VASP, so a repeat in VASP isn't wholly independent.", "warnings": ["The 4f electrons of Tb are held in the core, as for a trivalent atom, by pslibrary's PAW files with an added f projector that was set by agreement with VASP.", "Nothing tests how far the two crystals would react in time, or whether this interface could be grown. Other faces, endings or oxygen contents can give very different values."], "caution": "Some of these results are doubtful; see the notes after them.", "substrate": {"formula": "Sc5Ge3", "space_group": "P6_3/mcm", "lattice_lengths_A": [7.926, 7.926, 5.889], "face": "(10-10)", "cells_in_the_ending": 1, "outer_planes_before_relaxing": "Sc₂, Sc₂ at 0.6 Å, Ge₂ at 1.0 Å, Ge₂ at 2.5 Å", "on_the_relaxed_bare_face": "each element's outermost atom lies at a depth of 0.0 Å for Sc and 0.7 Å for Ge", "bare_work_function_eV": 3.15}, "film": {"formula": "TbAs", "space_group": "Fm-3m", "lattice_lengths_A": [5.824, 5.824, 5.824], "face": "(100)", "cells_in_the_ending": 1, "outer_planes_before_relaxing": "TbAs, TbAs at 2.9 Å", "on_the_relaxed_bare_face": "each element's outermost atom lies at a depth of 0.0 Å for As and 0.2 Å for Tb", "note": "The lattice lengths are the unstrained crystal's, and the bare levels the strained film's.", "bare_work_function_eV": 3.98}, "fit": "6 cells of TbAs(100) on 2 of Sc₅Ge₃(10-10), with [011] along [1-210], in 93.4 Å² and 112 atoms; the film is strained by −3.8% and −4.7% in the plane and +1.1% along its normal", "values": {"work_of_separation_J_per_m2": 1.82, "shortest_distance_across_A": 2.69, "contact_potential_eV": 0.83}, "standard_errors": {}, "definitions": {"work_of_separation_J_per_m2": "The energy to part the interface into two relaxed slabs, with the film still strained.", "shortest_distance_across_A": "The shortest distance between an atom of the substrate and one of the film.", "contact_potential_eV": "The film's work function less the substrate's, on the bare faces that join."}, "search": ["the learned potential PET-MAD, with D3's dispersion, relaxed 30 placings of 3 pairs of endings, and has a work of separation of 1.89 J/m² for this one", "Sc₅Ge₃ ends, before relaxing and in one cell of its face, in Sc₂, Sc₂ at 0.6 Å, Ge₂ at 1.0 Å, Ge₂ at 2.5 Å", "TbAs ends, before relaxing and in one cell of its face, in TbAs, TbAs at 2.9 Å", "the potential has no spin, and was given Y in place of Tb"], "other_endings": ["in the same DFT with Sc₅Ge₃ ending in Ge₂, Sc₂ at 0.4 Å, Sc₂ at 1.0 Å, Sc₂Ge₂ at 2.7 Å, which ranks 0.43 J/m² behind: contact potential −0.61 eV and work of separation 1.34 J/m², with a bare work function of 4.60 eV for Sc₅Ge₃ and As–Ge nearest across (its joined cell's furthest atom, of Sc, moved 0.43 Å)", "in the same DFT with Sc₅Ge₃ ending in Sc₂Ge₂, Sc₂ at 1.7 Å, Sc₂ at 2.3 Å, Ge₂ at 2.7 Å, which ranks 0.56 J/m² behind: contact potential +0.67 eV and work of separation 1.25 J/m², with a bare work function of 3.31 eV for Sc₅Ge₃ and As–Sc nearest across (its joined cell's furthest atom, of Sc, moved 0.52 Å)"], "bonding": "shortest distance across 2.69 Å (As–Sc, the film's atom first); contacts within 1.17 times their covalent radii and 0.7 Å of both atoms' shortest: As–Sc 9.6 per nm² at 2.69–3.18 Å, Tb–Sc 3.2 per nm² at 3.03–3.18 Å, Tb–Ge 3.2 per nm² at 3.34–3.52 Å", "structure": {"cell_A": [[0.0, 7.926, 0.0], [-11.778, 0.0, 0.0], [0.0, 0.0, 38.4]], "symbols": "Sc Sc Ge Ge Sc Sc Sc Sc Ge Ge Ge Ge Sc Sc Sc Sc Sc Sc Ge Ge Sc Sc Sc Sc Ge Ge Ge Ge Sc Sc Sc Sc Sc Sc Ge Ge Sc Sc Sc Sc Ge Ge Ge Ge Sc Sc Sc Sc Sc Sc Ge Ge Sc Sc Sc Sc Ge Ge Ge Ge Sc Sc Sc Sc Tb As Tb As Tb As Tb As Tb As Tb As Tb As Tb As Tb As Tb As Tb As Tb As Tb As Tb As Tb As Tb As Tb As Tb As Tb As Tb As Tb As Tb As Tb As Tb As", "substrate_atoms": 64, "positions_from_the_learned_potential_A": [[-1.48, 2.25, 7.59], [-4.42, 5.68, 7.6], [-1.47, 4.94, 7.7], [-4.42, 2.98, 7.69], [-1.47, 6.95, 9.33], [-4.42, 0.97, 9.33], [-5.89, 3.96, 9.94], [-2.94, 3.96, 9.94], [-4.41, 6.39, 10.26], [-1.47, 1.54, 10.25], [-1.47, 5.52, 11.81], [-4.41, 2.4, 11.81], [-5.89, 0.0, 12.19], [-2.94, 0.0, 12.2], [-4.42, 4.92, 12.82], [-1.47, 3.01, 12.82], [-1.47, 5.87, 14.47], [-4.42, 2.05, 14.47], [-1.47, 0.85, 14.47], [-4.42, 7.08, 14.47], [-1.47, 3.01, 16.14], [-4.43, 4.92, 16.12], [-5.89, 0.02, 16.73], [-2.95, 7.9, 16.75], [-4.37, 2.43, 17.14], [-1.47, 5.51, 17.15], [-1.48, 1.67, 18.71], [-4.52, 6.33, 18.67], [-5.88, 3.88, 19.0], [-2.95, 4.07, 19.09], [-4.25, 0.94, 19.45], [-1.48, 7.09, 19.51], [-7.37, 2.25, 7.59], [-10.3, 5.68, 7.6], [-7.36, 4.94, 7.7], [-10.31, 2.98, 7.69], [-7.36, 6.95, 9.33], [-10.31, 0.97, 9.33], [-11.78, 3.96, 9.94], [-8.83, 3.96, 9.94], [-10.3, 6.39, 10.26], [-7.36, 1.54, 10.25], [-7.36, 5.52, 11.81], [-10.3, 2.4, 11.81], [-11.78, 0.0, 12.19], [-8.83, 0.0, 12.2], [-10.31, 4.92, 12.82], [-7.36, 3.01, 12.82], [-7.36, 5.87, 14.47], [-10.31, 2.05, 14.47], [-7.36, 0.85, 14.47], [-10.31, 7.08, 14.47], [-7.36, 3.01, 16.1], [-10.29, 4.92, 16.12], [-11.77, 7.89, 16.75], [-8.83, 0.02, 16.74], [-10.35, 2.42, 17.14], [-7.36, 5.48, 17.14], [-7.35, 1.55, 18.62], [-10.19, 6.32, 18.68], [-11.77, 4.07, 19.1], [-8.84, 3.87, 19.0], [-10.49, 0.93, 19.46], [-7.37, 6.94, 19.48], [-11.3, 7.88, 30.64], [-1.49, 5.89, 30.81], [-1.49, 5.89, 27.82], [-11.3, 7.87, 27.79], [-11.31, 7.89, 24.88], [-9.35, 5.89, 24.86], [-1.49, 5.76, 22.23], [-11.37, 7.9, 21.87], [-7.38, 7.88, 30.64], [-9.34, 5.89, 30.81], [-9.34, 5.89, 27.82], [-7.38, 7.87, 27.79], [-7.38, 7.86, 24.89], [-5.41, 5.89, 24.86], [-9.44, 5.94, 21.98], [-7.38, 7.85, 22.01], [-3.45, 7.88, 30.64], [-5.41, 5.89, 30.81], [-5.41, 5.89, 27.82], [-3.45, 7.87, 27.79], [-3.44, 7.89, 24.88], [-1.49, 5.89, 24.97], [-5.32, 5.94, 21.99], [-3.39, 7.9, 21.87], [-11.3, 3.91, 30.64], [-1.49, 1.93, 30.81], [-1.49, 1.93, 27.82], [-11.3, 3.91, 27.79], [-11.3, 3.9, 24.86], [-9.33, 1.94, 24.91], [-1.49, 1.95, 21.91], [-11.25, 3.86, 21.8], [-7.38, 3.91, 30.64], [-9.34, 1.93, 30.81], [-9.34, 1.93, 27.82], [-7.38, 3.91, 27.79], [-7.38, 3.95, 24.92], [-5.43, 1.94, 24.91], [-9.24, 1.99, 22.13], [-7.38, 4.09, 21.39], [-3.45, 3.91, 30.64], [-5.41, 1.93, 30.81], [-5.41, 1.93, 27.82], [-3.45, 3.91, 27.79], [-3.46, 3.9, 24.87], [-1.49, 1.94, 24.85], [-5.52, 1.98, 22.12], [-3.51, 3.86, 21.79]], "relaxed_positions_A": [[-1.48, 2.25, 7.59], [-4.42, 5.68, 7.6], [-1.47, 4.94, 7.7], [-4.42, 2.98, 7.69], [-1.47, 6.95, 9.33], [-4.42, 0.97, 9.33], [-5.89, 3.96, 9.94], [-2.94, 3.96, 9.94], [-4.41, 6.39, 10.26], [-1.47, 1.54, 10.25], [-1.47, 5.52, 11.81], [-4.41, 2.4, 11.81], [-5.89, 0.0, 12.19], [-2.94, 0.0, 12.2], [-4.42, 4.92, 12.82], [-1.47, 3.01, 12.82], [-1.47, 5.87, 14.47], [-4.42, 2.05, 14.47], [-1.47, 0.85, 14.47], [-4.42, 7.08, 14.47], [-1.47, 3.02, 16.16], [-4.41, 4.91, 16.14], [-5.89, 0.01, 16.73], [-2.94, 7.89, 16.76], [-4.39, 2.42, 17.15], [-1.47, 5.52, 17.17], [-1.47, 1.63, 18.71], [-4.52, 6.33, 18.7], [-5.87, 3.88, 19.08], [-2.95, 4.06, 19.15], [-4.29, 0.92, 19.47], [-1.47, 7.05, 19.54], [-7.37, 2.25, 7.59], [-10.3, 5.68, 7.6], [-7.36, 4.94, 7.7], [-10.31, 2.98, 7.69], [-7.36, 6.95, 9.33], [-10.31, 0.97, 9.33], [-11.78, 3.96, 9.94], [-8.83, 3.96, 9.94], [-10.3, 6.39, 10.26], [-7.36, 1.54, 10.25], [-7.36, 5.52, 11.81], [-10.3, 2.4, 11.81], [-11.78, 0.0, 12.19], [-8.83, 0.0, 12.2], [-10.31, 4.92, 12.82], [-7.36, 3.01, 12.82], [-7.36, 5.87, 14.47], [-10.31, 2.05, 14.47], [-7.36, 0.85, 14.47], [-10.31, 7.08, 14.47], [-7.36, 3.0, 16.13], [-10.31, 4.91, 16.14], [-11.78, 7.89, 16.76], [-8.83, 0.02, 16.74], [-10.34, 2.42, 17.15], [-7.36, 5.48, 17.18], [-7.35, 1.55, 18.64], [-10.21, 6.32, 18.7], [-11.77, 4.05, 19.16], [-8.85, 3.86, 19.07], [-10.43, 0.92, 19.47], [-7.36, 7.0, 19.5], [-11.31, 7.9, 30.73], [-1.49, 5.92, 30.9], [-1.49, 5.92, 27.91], [-11.31, 7.9, 27.88], [-11.31, 7.91, 24.98], [-9.35, 5.91, 24.94], [-1.5, 5.82, 22.31], [-11.35, 7.92, 21.9], [-7.38, 7.9, 30.73], [-9.35, 5.92, 30.9], [-9.34, 5.92, 27.91], [-7.38, 7.9, 27.88], [-7.38, 7.89, 24.99], [-5.41, 5.91, 24.94], [-9.42, 5.96, 22.09], [-7.38, 7.89, 22.04], [-3.46, 7.9, 30.73], [-5.42, 5.92, 30.9], [-5.42, 5.92, 27.91], [-3.46, 7.9, 27.88], [-3.45, 7.91, 24.98], [-1.49, 5.91, 25.03], [-5.35, 5.96, 22.1], [-3.41, 7.92, 21.91], [-11.31, 3.94, 30.73], [-1.49, 1.96, 30.9], [-1.49, 1.96, 27.91], [-11.31, 3.94, 27.88], [-11.31, 3.93, 24.96], [-9.33, 1.96, 24.98], [-1.49, 1.97, 22.03], [-11.27, 3.92, 21.87], [-7.38, 3.94, 30.73], [-9.35, 1.96, 30.9], [-9.34, 1.96, 27.91], [-7.38, 3.94, 27.88], [-7.38, 3.96, 25.02], [-5.43, 1.96, 24.98], [-9.28, 2.01, 22.2], [-7.38, 4.06, 21.46], [-3.46, 3.94, 30.73], [-5.42, 1.96, 30.9], [-5.42, 1.96, 27.91], [-3.46, 3.94, 27.88], [-3.46, 3.93, 24.96], [-1.49, 1.96, 24.92], [-5.49, 2.01, 22.2], [-3.5, 3.92, 21.84]], "largest_force_eV_per_A": 0.016}, "notes_on_the_results": {"warnings": ["TbAs has few states at its Fermi level, which its faces, strain or doping can therefore move, and it's calculated without spin–orbit coupling."]}, "run_times": ["structure search with the learned potential PET-MAD and D3 (112 atoms): 160 s on 16 vCPUs (AMD EPYC).", "r²SCAN+rVV10 relaxation of a slab in our DFT code, 7 runs (48 to 112 atoms): 21 to 574 s each on 16 vCPUs (AMD EPYC, Intel Xeon).", "r²SCAN+rVV10 single point of a slab in our DFT code, 6 runs (64 to 112 atoms): 92 to 523 s each on 60 vCPUs (Intel Xeon).", "r²SCAN+rVV10 single point of a slab in our DFT code (48 atoms): 186 s on 16 vCPUs (Intel Xeon)."]}